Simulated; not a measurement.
{"formula": "Zr6Rh2N", "space_group": "C2/m", "property": "surface energy and work function", "of": {"face": "(1 0 0)", "termination": "Rh, with 2 Zr at 1.22 Å beneath it as cut"}, "method": {"name": "r²SCAN on a slab", "program": "dft", "known_error": "In our r²SCAN tests, work functions were 0.2 eV too low on average and up to 0.7 (37 faces of 16 crystals), and five elements' mean surface energies within 21% of measurement; compounds' are untested."}, "notes": ["The surface stress is rough: in our test on one face of a metal, it went from 0.8 to 1.9 N/m with the mesh and the thickness.", "The cut breaks 26.5 Zr–Rh (2.77 to 3.28 Å) and 13.3 Zr–Zr (3.29 to 3.33 Å) bonds per nm², for the two new faces together.", "The slab is bare and stoichiometric. A learned potential (PET-OMat) chose its cut and starting positions, from which r²SCAN relaxed it. A reconstruction may have been missed, and no other thickness was tried."], "structure": {"cell": {"a": 11.229, "b": 3.344, "c": 9.028, "beta": 90.09}, "sites": [["Zr", "4i", 0.0649, 0, 0.7642], ["Zr", "4i", 0.3679, 0, 0.5557], ["Zr", "4i", 0.3688, 0, 0.9406], ["Rh", "4i", 0.2404, 0, 0.2667], ["N", "2a", 0, 0, 0]], "relaxed_in": "r²SCAN", "starting_structure": "a calculated one from the Alexandria database", "slab": {"atoms": 27, "thickness_A": 16.8, "surface_cell": {"a": 3.34, "b": 9.03, "gamma": 90.0}}}, "values": {"surface_energy_J_per_m2": 2.04, "work_function_eV": 4.08, "tensile_surface_stress_averaged_over_directions_N_per_m": 1.0, "outer_atoms_move_out_from_slab_middle_A": {"Rh": -0.11}}, "ground_state": {"method": "r²SCAN", "program": "dft", "energy_above_hull_meV_per_atom": 10, "magnetic_order": "none"}, "run_times": {"this_property": ["The learned potential PET-OMat, first guess at the structure, which DFT may not use (9 atoms): 10 s on 4 vCPUs (AMD EPYC).", "The learned potential PET-OMat, screening and relaxations of candidate slabs, 3 runs (at most 112 atoms): from 44 s (1 face) to 3.6 min (14 faces) on 16 vCPUs, summing to 5.2 min.", "r²SCAN relaxation in a fixed cell, 3 runs (cell with vacuum): from 19 s (18 atoms, 121 k-points, 6 steps) to 2.1 min (27 atoms, 44 k-points, 6 steps) on 16 vCPUs, summing to 3.4 min.", "r²SCAN single point, 6 runs: from 34 s (9 atoms, 1,360 k-points) to 66 s (27 atoms, 102 k-points, cell with vacuum) on 16 vCPUs (Intel Xeon), summing to 5.1 min.", "Together these used 3.7 vCPU-hours.", "These runs were for 3 cuts of its faces together."]}}